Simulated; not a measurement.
{"formula": "Sm3Ru2Ge2", "space_group": "Pbcm", "property": "Bader charges", "method": {"name": "r²SCAN, with Bader's analysis of the density", "program": "our DFT code", "known_error": "In our tests on ten compounds of lanthanides with 4f in the core, our DFT code's charge on the lanthanide was 0.03 to 0.08 e higher than VASP's, and no other element's differed by more."}, "notes": ["Sites are numbered by element in the order of the structure's list, and are given only where an element's atoms differ by 0.05 e or more.", "A Bader charge is not an oxidation state: in a salt it's usually smaller, and in an alloy it also counts how the atoms share the space.", "Our own script averages the atoms' charges, and gives any maximum of the density on a bond between two like atoms of a non-metal or metalloid to those atoms.", "Electrons between the atoms, as in an electride, count as an atom's unless the density has a maximum there.", "The remaining notes are on the crystal's structure and ground state.", "Sm is calculated as trivalent, with its 4f electrons held in the core, so their moment and levels are left out. Its PAW file is pslibrary's, regenerated with an added f projector that was set by agreement with VASP."], "values": {"mean_charges_e": {"Sm": 1.38, "Ru": -1.14, "Ge": -0.93}, "charges_of_unlike_sites_e": {"Ge1": -0.55, "Ge2": -1.31}, "mean_basin_volumes_Å3": {"Sm": 19.6, "Ru": 22.6, "Ge": 23.1}}, "structure": {"cell": {"a": 5.63, "b": 7.841, "c": 13.621}, "sites": [["Sm", "4d", 0.1278, 0.2342, 0.25], ["Sm", "8e", 0.3488, 0.5964, 0.0988], ["Ru", "8e", 0.1473, 0.5307, 0.5902], ["Ge", "4c", 0.1178, 0.25, 0], ["Ge", "4d", 0.366, 0.8864, 0.25]], "relaxed_in": "r²SCAN", "starting_structure": "a measured one from the Crystallography Open Database"}, "ground_state": {"method": "r²SCAN", "program": "our DFT code", "energy_above_hull_meV_per_atom": 7, "magnetic_order_without_4f_moments": "none"}, "run_times": {"this_property": ["Our DFT code, r²SCAN single point with Bader charges (28 atoms, 150 k-points): 62 s on 16 vCPUs (AMD EPYC)."]}}